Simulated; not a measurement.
{"formula": "Ti4AlSnN2", "space_group": "P-6m2", "property": "orbital make-up of the electronic states", "method": {"name": "r²SCAN, with Löwdin's projections of the states", "program": "our DFT code", "known_error": "In our tests on 61 crystals, our DFT code and VASP agreed within 0.05 eV on a centre and 1 point on a share nine times in ten, but another choice of orbitals often changes a share by 10 to 60% of itself, and typically moves a centre by 0.1 eV, or by 0.3 for an early metal's d and 0.7 for a metal's p."}, "notes": ["Our DFT code projects the states on free atoms' orbitals, made orthogonal by Löwdin's method, and our own script averages over energy, so counts and shares are approximate.", "A shell's centre is the mean energy of the middle 80% of its filled states, over all its element's atoms, and its marks are the means around their 10% and 90% points. Its count includes its share of the bonds, so a formally empty shell has one too.", "What a shell has below the lowest energy that is counted, as in the 2s bands of N, O and F, is left out, so its count can be short.", "Energies are from the Fermi level, and states are counted down to −12 eV, or −17 for Sn 5s. A shell may have gaps between its marks, so its centre is a mean and needn't be a level. Weight in a distant band can pull a mark far out, and the centre too.", "Densities of states are of both spins, and are converged to about 5%, except beside narrow peaks and in dips. Those at the Fermi level are averaged over about 0.1 eV, so beside a steep edge they take in its tail.", "The rest of the states lies in shells that aren't named, such as most elements' outer s, or in no orbital, as between the atoms. Most metals' empty p shells aren't projected on, so their neighbours' counts and shares take in part of that weight.", "These states are calculated without spin–orbit coupling, which would split Sn 5p."], "structure": {"cell": {"a": 3.033, "c": 13.717}, "sites": [["Ti", "2g", 0, 0, 0.3301], ["Ti", "2h", "1/3", "2/3", 0.1624], ["Al", "1a", 0, 0, 0], ["Sn", "1d", "1/3", "2/3", 0.5], ["N", "2i", "2/3", "1/3", 0.2454]], "relaxed_in": "r²SCAN", "starting_structure": "a calculated one from the Open Quantum Materials Database"}, "values": {"filled_shells": {"Ti 3d": {"electrons_per_atom": 2.8, "centre_eV": -2.59, "lower_mark_eV": -6.1, "upper_mark_eV": -0.4}, "Al 3p": {"electrons_per_atom": 2.3, "centre_eV": -2.88, "lower_mark_eV": -6.6, "upper_mark_eV": -1.1}, "Sn 5s": {"electrons_per_atom": 1.4, "centre_eV": -8.23, "lower_mark_eV": -11.8, "upper_mark_eV": -3.6}, "Sn 5p": {"electrons_per_atom": 2.8, "centre_eV": -4.27, "lower_mark_eV": -9.1, "upper_mark_eV": -1.8}, "N 2p": {"electrons_per_atom": 4.1, "centre_eV": -5.62, "lower_mark_eV": -6.8, "upper_mark_eV": -4.7}}, "states_at_the_fermi_level_per_eV_per_atom": 0.46, "mean_states_per_eV_per_atom_in_ranges_from_the_fermi_level": {"−1.5 to 0 eV": 0.45, "−0.3 to 0 eV": 0.48, "0 to 0.3 eV": 0.47, "0 to 1.5 eV": 0.73}, "shares_at_the_fermi_level_percent": {"Ti 3d": 85, "Sn 5p": 4, "Al 3p": 4, "N 2p": 3, "the rest": 4}, "states_at_the_fermi_level_per_eV_per_atom_of_its_element": {"Ti 3d": 0.78, "Al 3p": 0.13, "Sn 5s": 0.009, "Sn 5p": 0.14, "N 2p": 0.047}}, "ground_state": {"method": "r²SCAN", "program": "our DFT code", "energy_above_hull_meV_per_atom": 22, "magnetic_order": "none"}, "notes_on_the_results": {"notes": ["Within 1.5 eV of the Fermi level the density of states, per eV and atom and averaged over about 0.1 eV, is highest (0.98) at +1.45 eV. Within 1.5 eV of the Fermi level it is lowest (0.30) at −0.80 eV."]}, "run_times": {"this_property": ["Our DFT code, r²SCAN single point with density of states (8 atoms, 507 k-points, 3,125-point k-mesh for the density of states): 39 s on 4 vCPUs (AMD EPYC)."]}}